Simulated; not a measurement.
{"formula": "YFeO4", "space_group": "I4_1/amd", "property": "electric field gradients and quadrupole couplings", "method": {"name": "r²SCAN+U (U = 2.5 eV on Fe)", "program": "dft", "known_error": "In our tests on 74 crystals, none a known magnet or with a U, 83 quadrupole couplings lay typically 10% from the measured ones, but small ones can be far off, and in four salts with nearly degenerate d orbitals Fe's Mössbauer splittings were mostly 1.6 to 3 times too large."}, "notes": ["The gradients are for atoms at rest. Vzz is the tensor's principal value of largest size. A coupling is the size of eQVzz/h, for the isotope's tabulated quadrupole moment Q (Stone, IAEA, INDC(NDS)-0833, 2021).", "The gradients are those of the magnetic state, whose order, uneven filling of the orbitals or slight distortion can give a site a gradient or an asymmetry that the structure's symmetry forbids. Where it makes a site's atoms differ, the largest is given. An NQR line leaves out the hyperfine field of that order, which would split it.", "The remaining notes are on the crystal's structure and ground state.", "In our tests on oxides, the gap in r²SCAN with a U missed measured ones by 0.5 eV on average, and was about as often too wide as too narrow.", "r²SCAN+U can choose the wrong magnetic order, or give one to a crystal that really has none."], "caution": "The crystal's structure or ground state is in some doubt; see the notes after the results.", "values": {"sites": {"Y": {"Vzz_1e21_V_per_m2": -3.07, "asymmetry": 0.0}, "Fe": {"Vzz_1e21_V_per_m2": -1.85, "asymmetry": 0.0}, "O": {"Vzz_1e21_V_per_m2": 9.12, "asymmetry": 0.37, "Vzz_axis": "towards a neighbouring Fe", "isotope": "17O", "quadrupole_coupling_size_MHz": 5.65, "highest_NQR_line_MHz": 1.65}}}, "structure": {"origin_choice": 2, "cell": {"a": 7.062, "c": 6.351}, "sites": [["Y", "4a", 0, 0.75, 0.125], ["Fe", "4b", 0, 0.25, 0.375], ["O", "16h", 0, 0.0743, 0.1894]], "relaxed_in": "r²SCAN+U (U = 2.5 eV on Fe)", "starting_structure": "a calculated one from the Alexandria database"}, "ground_state": {"method": "r²SCAN+U", "program": "dft", "energy_above_hull_meV_per_atom": 204, "magnetic_order": "ferromagnetic"}, "notes_on_the_results": {"notes": ["By Löwdin's projections, O's p orbital along the axis of Vzz holds 1.46 electrons, and the two across it 1.72 each on average. These counts move charge from anions to cations, so they compare only between sites with like neighbours, and to about 0.03 electron. In our tests such counts followed large changes of a gradient, but not always those of about 10%.", "The remaining notes are on the crystal's structure and ground state.", "The gap depends on the magnetic order: on the k-points of the final runs in r²SCAN+U, an order with opposed spins at +5.9 meV per Fe has a gap about 0.5 eV wider than the given order's.", "The electrons with a U may settle in several states, and this is the lowest that a search found in this cell."]}, "run_times": {"this_property": ["r²SCAN+U single point with electric field gradients (12 atoms, 256 k-points, spin-polarised): 32 s on 4 vCPUs (AMD EPYC).", "r²SCAN+U single point (12 atoms, 256 k-points, spin-polarised): 40 s on 4 vCPUs (AMD EPYC).", "Together these used 4.8 vCPU-minutes."]}}